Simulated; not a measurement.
{"formula": "Mg14MnSn", "space_group": "Amm2", "property": "magnetic ground state among collinear orders", "method": {"name": "r²SCAN", "program": "dft", "known_error": "On metals of V to Ni other than oxides and halides in our tests, it told rightly whether a magnet has a net moment or is an antiferromagnet in 82 of 96, made strong magnets' net moments 14% too large on average, and gave moments to 13 of 22 that have no magnetic order. Its competing phases and elements may have used any of our builds. Put on one zero, their energies agreed within 0.13 meV per atom in nine of ten, but about one magnetic run in fifty ended in another state."}, "notes": ["The moments are spins alone, and a site's is that within a sphere whose radius is about 0.4 of its atom's shortest bond.", "A label such as Mg6 counts that element's sites, in the structure's order.", "The values with spin–orbit coupling rest on a further run, with no atom moved and the spins started along c. All the others leave it out.", "Plain r²SCAN's moments in the antiferromagnetic metals that we tested were about right where the measured ones are large, but 1 to 2 μB too high where those are about 2 μB or less. Plain r²SCAN also gives moments, small or large, to many metals that have no magnetic order."], "caution": "Some of these results are doubtful; see the notes after them.", "structure": {"cell": {"a": 10.233, "b": 6.275, "c": 10.949}, "sites": [["Mg", "2a", 0, 0, 0], ["Mg", "2a", 0, 0, 0.4997], ["Mg", "4c", 0.249, 0, 0.6669], ["Mg", "4c", 0.2535, 0, 0.1637], ["Mg", "4d", 0, 0.2494, 0.2511], ["Mg", "4e", 0.5, 0.2509, 0.7488], ["Mg", "8f", 0.2555, 0.2454, 0.9168], ["Mn", "2b", 0.5, 0, 0.0021], ["Sn", "2b", 0.5, 0, 0.5015]], "relaxed_in": "r²SCAN", "starting_structure": "a calculated one from the Alexandria database"}, "values": {"magnetic_order": "antiferromagnetic", "kind_of_order_is_decided_in_this_method": false, "net_moment_μB_per_formula_unit": 0.0, "site_moments_μB": {"Mg6": [0.04, -0.04], "Mn": [4.27, -4.27], "Sn": [0.03, -0.03]}, "with_spin_orbit": {"sizes_of_spin_moments_μB": {"Mn": 4.26}}, "without_it_on_the_same_k_points": {"sizes_of_spin_moments_μB": {"Mn": 4.26}}, "list_of_orders": [{"order": "the ground state's order (spins opposed in none of the Mn–Mn pairs at 6.28 Å, none at 6.33 Å and all at 10.19 Å)", "energy_meV_per_magnetic_atom": -17.5}, {"order": "parallel spins", "energy_meV_per_magnetic_atom": 0}, {"order": "spins opposed in none of the Mn–Mn pairs at 6.28 Å, all at 6.33 Å and none at 10.19 Å", "energy_meV_per_magnetic_atom": 8.8}, {"order": "spins opposed in none of the Mn–Mn pairs at 6.28 Å, all at 6.33 Å and all at 10.19 Å", "energy_meV_per_magnetic_atom": 39}, {"order": "spins opposed in all of the Mn–Mn pairs at 6.28 Å, half at 6.33 Å and none at 10.19 Å", "energy_meV_per_magnetic_atom": 101}]}, "ground_state": {"method": "r²SCAN", "program": "dft", "energy_above_hull_meV_per_atom": 48}, "notes_on_the_results": {"notes": ["By their coarse meshes of k-points, the list's energies can be several meV off.", "The magnetic order is undecided, since the lowest states are too close to rank with confidence. One of them has a net moment of 4.0 μB per formula unit, and the values are for another. Spins are parallel out to 6.31 Å, and opposed in all of the Mn–Mn pairs at 10.23 Å and in none at 10.89 Å. The spins form alternating (100) layers, 10.2 Å apart. With its spins parallel, the net moment is 4.05 μB per formula unit, which counts the spin outside the spheres too.", "This is the lowest state found from six collinear starts. The list's distances and energies, per Mn, are from rougher runs with fewer k-points, on the structure relaxed from parallel spins. With the two compared states relaxed and with the full k-points, this state lies 2.6 meV per Mn below parallel spins. The list leaves out further states, from +117 up."]}}